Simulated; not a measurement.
{"formula": "TiCo2", "space_group": "Fd-3m", "property": "electron–phonon coupling and superconductivity", "method": {"name": "An attempt at harmonic phonons and their coupling to the electrons by linear response in r²SCAN, without spin–orbit coupling", "program": "dft", "known_error": "In our tests, several metals that have been made had an imaginary phonon in PBEsol, and of the 48 that didn't, three had one in r²SCAN."}, "notes": ["The run wasn't on the structure given, but on the one to which it relaxes again in r²SCAN without moments.", "The remaining notes are on the crystal's structure and ground state.", "r²SCAN puts the magnetic metals Cr, Fe and Co too low in energy beside many of their compounds, so one that has been made can seem unstable, most of all where that element is among its competing phases.", "r²SCAN can give a metal moments that are too large, or that the real one lacks, and can choose the wrong order."], "structure": {"origin_choice": 2, "cell": {"a": 6.687}, "sites": [["Ti", "8a", 0.125, 0.125, 0.125], ["Co", "16d", 0.5, 0.5, 0.5]], "relaxed_in": "r²SCAN", "starting_structure": "a measured one from the Crystallography Open Database"}, "values": {"electron_phonon_coupling_lambda": null, "superconducting_temperature_K": null}, "ground_state": {"method": "r²SCAN", "program": "dft", "energy_above_hull_meV_per_atom": 48, "magnetic_order": "ferrimagnetic"}, "notes_on_the_results": {"notes": ["No value is given. The ground state has moments, which a run in PBEsol didn't keep, and this calculation is of the crystal without them.", "In r²SCAN it has an imaginary harmonic phonon, of 4.4i meV at Γ. The crystal may distort, or be held by its atoms' own motion, or the functional may be wrong. A mode this small can also come from too few k-points. Over the three modes of that frequency, Co has 100% of the atoms' mean square displacement. Of the mean square motion between Co and its nearest neighbours (Co), nearly all is across the bonds. The run stops at the first plainly imaginary phonon, so any that it hadn't reached may be more so."]}, "run_times": {"this_property": ["r²SCAN single point, 2 runs (6 atoms): 2 s (5×5×5 k-mesh) and 8 s (11×11×11 k-mesh) on 4 vCPUs (Intel Xeon).", "r²SCAN relaxation (6 atoms, 8×8×8 k-mesh, 7 steps): 22 s on 4 vCPUs (Intel Xeon).", "r²SCAN DFPT electron–phonon coupling with its ground state, Boltzmann resistivity and Eliashberg equations, stopped early after an imaginary phonon (6 atoms, 432 k-points, 16-point q-mesh): 61 s on 16 vCPUs (Intel Xeon).", "Together these used 18 vCPU-minutes."]}}